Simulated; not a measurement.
{"material": "amorphous Zr₀.₈Hf₀.₂O₂ on GaN", "family": "amorphous insulators on GaN and silicon carbide", "design": {"channel": "GaN", "host": "Zr", "guest": "Hf", "share": 0.2, "nitrogen": 0}, "what": "one cell of amorphous Zr₀.₈Hf₀.₂O₂", "formula": "Hf7Zr28O70", "method": "Quenched from the melt with the learned potential PET-MAD, which also gave the vibrations, and relaxed with its cell in r²SCAN (our DFT code). The gap with vibrations is from one snapshot, so its difference from the gap at rest is noisy. A gap is at Γ. It passes over one filled level for every 20 anions, and up to as many empty ones that are spread over fewer than ten atoms. The optical permittivity is from r²SCAN in VASP.", "check_against_measurements": {"summary": "Barriers for holes were compared with 18 photoemission values from three groups, mostly of simple oxides on GaN. A change of insulator within one group's values was 0.63 eV off, against 1.03 eV for predicting no change, but among the metal oxides alone it was hardly better than predicting no change. Barriers for electrons failed the same check (1.6 eV off, no better than no change), and oxynitrides, the interface's own dipole and the other properties are unchecked.", "properties": {"barrier for holes": {"bar": "missed, with an error in a change of 0.63 eV, where 0.5 was allowed and predicting no change gives 1.03", "least_change_taken_as_resolved": "0.65 eV"}}, "failed": {"barrier for electrons": "an error in a change of 1.63 eV, against a bar of 0.50 and 1.60 for predicting no change"}}, "caveats": ["The hybrid's gaps of these glasses can miss those of real films by about 2 eV either way. Silica's is 9.9 eV against a measured 8.9 (Afanas'ev and Stesmans, 2000), and MgO's barriers on GaN are 2.3 eV for holes and 0.1 for electrons, against a measured 1.2 and 2.8 (Supardan and colleagues, 2019)."], "caution": "Some of these results are doubtful; see the notes after them.", "quench_ps": 13.8, "partly_crystallised": false, "density_g_cm3": 5.872, "optical_permittivity_zz": 4.353, "gap_ev": {"r2scan": 4.401, "hse06": 5.493, "dielectric_dependent_pbe0": 6.066, "dielectric_dependent_pbe0_with_vibrations": 5.682}, "cations": {"Hf": {"anions_around": 6.0, "median_bond_angstrom": 2.088}, "Zr": {"anions_around": 6.25, "median_bond_angstrom": 2.119}}, "largest_force_left_ev_angstrom": 0.047, "structure_from_learned_potential": {"lattice_angstrom": [[11.176, 0.0, 0.0], [0.0, 11.176, 0.0], [0.0, 0.0, 11.176]], "sites_fractional": [["O", 0.6067, 0.2891, 0.6903], ["Zr", 0.4534, 0.8566, 0.9987], ["Zr", 0.6961, 0.1109, 0.7175], ["O", 0.6498, 0.6613, 0.6984], ["Hf", 0.1415, 0.2933, 0.0031], ["O", 0.121, 0.5664, 0.1986], ["O", 0.0634, 0.9779, 0.8114], ["Hf", 0.4389, 0.9787, 0.684], ["O", 0.4015, 0.6798, 0.9595], ["O", 0.0318, 0.4386, 0.9768], ["Zr", 0.8393, 0.0409, 0.4253], ["O", 0.8373, 0.3232, 0.1588], ["O", 0.7995, 0.804, 0.1774], ["Zr", 0.0198, 0.1576, 0.2279], ["O", 0.3204, 0.6093, 0.6892], ["O", 0.7221, 0.3825, 0.4493], ["O", 0.7408, 0.145, 0.0265], ["O", 0.8959, 0.0141, 0.2436], ["O", 0.6165, 0.9264, 0.6522], ["Zr", 0.9355, 0.3767, 0.7863], ["O", 0.5836, 0.7993, 0.8801], ["O", 0.8289, 0.4399, 0.6482], ["Zr", 0.7235, 0.2783, 0.3122], ["O", 0.9933, 0.5505, 0.7767], ["O", 0.7856, 0.9863, 0.8204], ["O", 0.8286, 0.5267, 0.2882], ["O", 0.4496, 0.1184, 0.2191], ["Zr", 0.8633, 0.4942, 0.4718], ["O", 0.1058, 0.7758, 0.6131], ["O", 0.2824, 0.3114, 0.8803], ["O", 0.3635, 0.8586, 0.8087], ["Zr", 0.9848, 0.855, 0.1672], ["Zr", 0.4929, 0.5398, 0.0293], ["Zr", 0.7489, 0.8099, 0.8001], ["O", 0.5491, 0.6733, 0.161], ["O", 0.1471, 0.1714, 0.5676], ["O", 0.316, 0.6949, 0.3688], ["O", 0.7905, 0.6537, 0.4863], ["Zr", 0.1783, 0.0253, 0.4672], ["O", 0.322, 0.3224, 0.6008], ["Zr", 0.4625, 0.769, 0.2888], ["O", 0.5391, 0.2499, 0.3839], ["O", 0.0926, 0.3199, 0.1764], ["O", 0.5298, 0.2963, 0.973], ["O", 0.8631, 0.7224, 0.8938], ["O", 0.6868, 0.0868, 0.2996], ["Zr", 0.0116, 0.6416, 0.942], ["Hf", 0.7019, 0.3231, 0.0257], ["O", 0.8331, 0.8131, 0.6449], ["O", 0.1199, 0.9921, 0.2084], ["Zr", 0.4201, 0.3046, 0.2167], ["Zr", 0.9376, 0.0728, 0.8932], ["O", 0.5482, 0.6592, 0.4147], ["O", 0.5847, 0.9194, 0.1023], ["Zr", 0.7443, 0.6346, 0.1702], ["Zr", 0.9743, 0.4581, 0.1839], ["O", 0.786, 0.8715, 0.4307], ["Zr", 0.7421, 0.9962, 0.1279], ["O", 0.2675, 0.9486, 0.6065], ["O", 0.029, 0.7657, 0.3326], ["Zr", 0.1328, 0.5889, 0.6659], ["Zr", 0.4082, 0.1762, 0.9197], ["O", 0.0754, 0.7772, 0.0439], ["O", 0.8475, 0.1988, 0.7787], ["O", 0.1503, 0.7018, 0.8253], ["Zr", 0.9417, 0.7821, 0.5093], ["Zr", 0.6516, 0.7778, 0.5281], ["O", 0.5286, 0.5208, 0.8436], ["O", 0.0618, 0.2412, 0.836], ["Hf", 0.2084, 0.2474, 0.722], ["O", 0.3621, 0.0146, 0.9985], ["O", 0.3296, 0.3522, 0.3642], ["Zr", 0.6593, 0.4659, 0.7233], ["Hf", 0.5108, 0.0625, 0.3793], ["O", 0.9013, 0.5975, 0.088], ["Hf", 0.3998, 0.6094, 0.5195], ["Zr", 0.1403, 0.6212, 0.3584], ["Zr", 0.296, 0.0249, 0.1751], ["O", 0.4616, 0.7644, 0.6017], ["O", 0.2915, 0.2103, 0.0917], ["O", 0.0325, 0.1511, 0.0387], ["O", 0.0337, 0.4336, 0.3798], ["Zr", 0.4684, 0.6851, 0.7789], ["O", 0.5547, 0.8874, 0.3903], ["O", 0.0049, 0.9686, 0.478], ["Zr", 0.4919, 0.3035, 0.5496], ["O", 0.2299, 0.5271, 0.4969], ["O", 0.7328, 0.1167, 0.5441], ["O", 0.6724, 0.5145, 0.0521], ["O", 0.5345, 0.0798, 0.8115], ["Hf", 0.1812, 0.8633, 0.7528], ["O", 0.355, 0.85, 0.1596], ["O", 0.4652, 0.1074, 0.5514], ["O", 0.0985, 0.3919, 0.6489], ["O", 0.8937, 0.954, 0.0267], ["O", 0.8984, 0.2099, 0.3602], ["O", 0.3783, 0.4506, 0.1236], ["O", 0.3191, 0.1117, 0.7652], ["Zr", 0.1778, 0.3351, 0.4605], ["O", 0.6027, 0.3366, 0.1872], ["O", 0.0136, 0.6087, 0.5154], ["O", 0.7687, 0.4033, 0.8688], ["O", 0.5174, 0.4824, 0.5833], ["O", 0.3307, 0.9905, 0.3616], ["O", 0.1581, 0.1745, 0.3488]]}, "structure_after_r2scan": {"lattice_angstrom": [[10.836, -0.055, 0.115], [-0.055, 11.205, 0.144], [0.115, 0.144, 11.471]], "sites_fractional": [["O", 0.6102, 0.2852, 0.6933], ["Zr", 0.4513, 0.8555, 0.9947], ["Zr", 0.7002, 0.1045, 0.717], ["O", 0.6424, 0.657, 0.7025], ["Hf", 0.1504, 0.3042, 0.0024], ["O", 0.1328, 0.5706, 0.2124], ["O", 0.0639, 0.985, 0.8174], ["Hf", 0.4374, 0.9832, 0.6832], ["O", 0.392, 0.6818, 0.9634], ["O", 0.0585, 0.4595, 0.0069], ["Zr", 0.8366, 0.0469, 0.4208], ["O", 0.8469, 0.3196, 0.151], ["O", 0.7933, 0.8029, 0.1853], ["Zr", 0.0207, 0.1602, 0.2221], ["O", 0.3141, 0.6003, 0.6943], ["O", 0.7051, 0.3724, 0.4576], ["O", 0.7605, 0.1453, 0.0172], ["O", 0.8957, 0.0122, 0.2451], ["O", 0.6164, 0.9233, 0.6547], ["Zr", 0.9324, 0.3678, 0.7604], ["O", 0.5824, 0.7913, 0.8803], ["O", 0.8198, 0.4491, 0.6409], ["Zr", 0.7222, 0.2913, 0.306], ["O", 0.0033, 0.5313, 0.7939], ["O", 0.7927, 0.9802, 0.818], ["O", 0.8091, 0.4974, 0.2869], ["O", 0.4511, 0.1183, 0.2167], ["Zr", 0.8524, 0.4963, 0.4674], ["O", 0.0997, 0.7773, 0.6157], ["O", 0.2931, 0.3127, 0.8737], ["O", 0.3599, 0.8583, 0.8064], ["Zr", 0.9861, 0.8505, 0.1673], ["Zr", 0.4909, 0.546, 0.0312], ["Zr", 0.7517, 0.8051, 0.8009], ["O", 0.5451, 0.6679, 0.1667], ["O", 0.1492, 0.1748, 0.5718], ["O", 0.3134, 0.7005, 0.3801], ["O", 0.785, 0.6571, 0.468], ["Zr", 0.1784, 0.0326, 0.472], ["O", 0.3319, 0.3219, 0.5889], ["Zr", 0.4623, 0.7678, 0.2943], ["O", 0.5305, 0.2523, 0.3746], ["O", 0.1053, 0.3193, 0.1785], ["O", 0.5447, 0.2806, 0.9631], ["O", 0.8625, 0.7127, 0.8952], ["O", 0.6851, 0.0938, 0.298], ["Zr", 0.0177, 0.6396, 0.9497], ["Hf", 0.7112, 0.3239, 0.0223], ["O", 0.8279, 0.7942, 0.6433], ["O", 0.1195, 0.995, 0.1986], ["Zr", 0.4125, 0.3018, 0.2125], ["Zr", 0.9369, 0.0795, 0.902], ["O", 0.5465, 0.6578, 0.4182], ["O", 0.589, 0.9228, 0.087], ["Zr", 0.7416, 0.6295, 0.176], ["Zr", 0.9876, 0.4583, 0.1889], ["O", 0.7818, 0.8787, 0.4415], ["Zr", 0.7442, 0.9997, 0.1283], ["O", 0.2657, 0.951, 0.6091], ["O", 0.0261, 0.7656, 0.3343], ["Zr", 0.1241, 0.5922, 0.6688], ["Zr", 0.4115, 0.1734, 0.9154], ["O", 0.0811, 0.7771, 0.0454], ["O", 0.8517, 0.195, 0.7738], ["O", 0.1432, 0.7058, 0.8224], ["Zr", 0.9402, 0.7852, 0.506], ["Zr", 0.6481, 0.7771, 0.5327], ["O", 0.5187, 0.5207, 0.852], ["O", 0.0662, 0.2578, 0.8402], ["Hf", 0.2164, 0.2555, 0.7187], ["O", 0.3579, 0.0108, 0.9945], ["O", 0.3175, 0.3642, 0.3489], ["Zr", 0.6502, 0.4654, 0.7335], ["Hf", 0.5067, 0.0638, 0.3774], ["O", 0.9101, 0.6072, 0.1068], ["Hf", 0.3989, 0.605, 0.5263], ["Zr", 0.1395, 0.6221, 0.3669], ["Zr", 0.2998, 0.0217, 0.1695], ["O", 0.4564, 0.7584, 0.604], ["O", 0.2964, 0.2066, 0.0843], ["O", 0.0349, 0.1612, 0.0381], ["O", 0.0284, 0.4385, 0.3819], ["Zr", 0.4594, 0.6848, 0.7814], ["O", 0.5504, 0.8885, 0.3915], ["O", 0.0036, 0.9707, 0.4777], ["Zr", 0.5158, 0.3039, 0.5439], ["O", 0.2271, 0.5265, 0.503], ["O", 0.7385, 0.1183, 0.5469], ["O", 0.6776, 0.518, 0.0504], ["O", 0.5364, 0.072, 0.8109], ["Hf", 0.1739, 0.8674, 0.7517], ["O", 0.3615, 0.85, 0.1623], ["O", 0.4724, 0.1075, 0.5482], ["O", 0.0901, 0.3879, 0.6395], ["O", 0.897, 0.9521, 0.0308], ["O", 0.8946, 0.2158, 0.353], ["O", 0.3719, 0.439, 0.1055], ["O", 0.3196, 0.1154, 0.7619], ["Zr", 0.177, 0.3358, 0.4603], ["O", 0.6006, 0.3358, 0.1769], ["O", 0.0055, 0.608, 0.521], ["O", 0.7722, 0.4019, 0.8642], ["O", 0.5205, 0.481, 0.5906], ["O", 0.3255, 0.9937, 0.3605], ["O", 0.1506, 0.175, 0.3531]]}, "notes_on_the_results": {"known_limit": "Against 12 measured cases on GaN and SiC, ten of this method's conduction edges were within about 0.8 eV, as often high as low. MgO's was about 3 eV too low, and that of an oxide of Al and Ti 1.5 eV too high. So a change in the barrier for electrons between insulators was no better than predicting none. "}, "run_times": ["r²SCAN and HSE06 on the channel's crystal in our DFT code (4 atoms): 11 s on 16 vCPUs (Intel Xeon).", "melt, quench and vibrations of the glass with PET-MAD, 6 runs (105 atoms): 776 to 2,480 s each on 4 vCPUs (AMD EPYC, Intel Xeon).", "r²SCAN relaxation of the glass in our DFT code, 6 runs (105 atoms): 126 to 591 s each on 16 vCPUs (AMD EPYC, Intel Xeon).", "levels of the glass in our DFT code, once with HSE06 and twice with dielectric-dependent PBE0, 6 runs (105 atoms): 230 to 538 s each on 16 vCPUs (AMD EPYC, Intel Xeon).", "melt and quench of the insulator on the channel with PET-MAD, 10 runs (282 atoms): 993 to 2,951 s each on 16 vCPUs (AMD EPYC).", "r²SCAN relaxation of the stack in our DFT code, 10 runs (372 atoms): 330 to 698 s each on 16 vCPUs (AMD EPYC, Intel Xeon)."]}